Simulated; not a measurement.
{"guest": "Sb", "face": "CoSi₂(110)", "about": "Sb in place of Co, from the face inwards. That bears on whether it gathers at the face of a growing film of CoSi2, or is buried in it. The face was cut from the crystal with a = 5.35 Å, with Co and Si outermost.", "method": "Plane-wave PAW DFT in VASP 6.6.1, with its usual datasets at 450 eV. rev-vdW-DF2 made the structures, from the proposals of the learned potential PET-MAD. RPBE, BEEF-vdW and r²SCAN+rVV10 are single points on those, with all lengths scaled to each one's own lattice. The face is an ideal one, in a small cell with no other defect, and energies are electronic unless they say otherwise. The slab is Co24Si48, 9.5 Å thick with its lowest 24 atoms held, in a cell of 0.81 nm² by 23 Å. Its k-mesh is 2×2 shifted for structures and 4×4 shifted for energies, which are extrapolated from a Gaussian smearing of 0.2 eV, and have a dipole correction. The slab's runs have no spin, and each state was tested for a magnet from one start in rev-vdW-DF2. Against rev-vdW-DF2's, lengths are +0.7% in RPBE, +0.2% in BEEF-vdW, -0.7% in r²SCAN+rVV10. The guest is counted from SbH3 less 3/2 H2, in the gas, and the atom that it replaces from ferromagnetic solid Co, which needn't be in equilibrium with this compound.", "search": "One Co atom was replaced in each of 3 of its planes. At each site, PET-MAD relaxed 32 starts up to 1.5 Å off the site, and DFT the lowest one or two that stayed within 2.4 Å of it and left the other atoms on theirs. Any structure in which whole planes of the film had slid was set aside, even if lower, since these values are for the unfaulted film. The guest may be lower between the atoms, on top of the face, or where a neighbour has filled the site, none of which is sought here, and nor is any barrier.", "known_errors": ["Our check against measurements, mostly quoted ones, had only lone atoms in pure metals, with no halogen and only two on a lattice site. It added the interstitials' zero-point energies. For the deepest H's energy against the enthalpy of solution in the bulk, in 14 cases (H), rev-vdW-DF2 was off by a mean 0.11 eV (24% of their mean size), and by 21% in the changes between them, which met our mark. The first figure is 42% in RPBE, 52% in BEEF-vdW and 23% in r²SCAN+rVV10. For the face's state against the deepest, beside the enthalpy of segregation, in 15 cases (C, S, Si and H), rev-vdW-DF2 was off by a mean 0.29 eV (23% of their mean size), and by 56% in the changes between them, which missed our mark. The first figure is 25% in RPBE, 25% in BEEF-vdW and 30% in r²SCAN+rVV10. Those on a lattice site were off by 0.70 eV (50%) and 0.75 eV (79%), against measurements that we had marked beforehand as weak.", "In random samples, the differences between a case's states and tops moved by a mean 0.01 eV (1% of their mean size) and at most 0.10 eV, in 174 cases, with two more k-points each way in rev-vdW-DF2. Lone atoms' formation energies then moved by a mean 0.01 eV (1% of their mean size) and at most 0.14 eV, in 171 cases. The Bader charges' grid wasn't tested.", "Our DFT code, a second code with its own datasets, differed on the energies between states and tops by a mean 0.02 eV (1% of their mean size) and at most 0.14 eV, in 122 cases, and in r²SCAN+rVV10 by a mean 0.02 eV (1% of their mean size) and at most 0.15 eV, in 122 cases. It didn't repeat the formation energies.", "On lattice sites, a larger slab moved those differences in rev-vdW-DF2 by a mean 0.11 eV (13% of their mean size) and at most 0.53 eV, in 18 cases, and the formation energies by a mean 0.09 eV (5% of their mean size) and at most 0.59 eV, in 20 cases.", "Between the atoms, a larger slab moved those differences in rev-vdW-DF2 by a mean 0.08 eV (4% of their mean size) and at most 0.37 eV, in 9 cases, and the formation energies by a mean 0.05 eV (4% of their mean size) and at most 0.20 eV, in 9 cases.", "With three times the starts, on the same potential, 1 of 119 states and 1 of 15 tops were new or over 0.05 eV lower."], "sites": [{"site_under_the_outermost_atoms_Å": 0.0, "the_guest_lies": "beside or over the vacancy, rather than in it", "formation_energy_eV": {"rev-vdW-DF2": -1.11, "RPBE": -0.55, "BEEF-vdW": -0.91, "r²SCAN+rVV10": -1.21, "range": "0.66 eV, 70% of their mean size", "signs": "agree"}, "energy_over_that_at_3.8_Å_eV": {"rev-vdW-DF2": -3.52, "RPBE": -3.28, "BEEF-vdW": -3.4, "r²SCAN+rVV10": -3.73, "range": "0.45 eV, 13% of their mean size", "signs": "agree"}, "in_rev-vdW-DF2": {"move_off_the_site_Å": 0.88, "height_over_the_clean_face's_outermost_atoms_Å": 0.88, "nearest_neighbours_Å": {"Si": [2.78, 2.78, 2.79, 2.79, 3.01, 3.01]}, "bader_charge_e": -0.04, "largest_move_of_a_film_atom_Å": 0.4, "it_and_its_neighbours_Å": "Sb 0.00 0.00 0.88; Si 2.67 0.01 0.10; Si -0.88 2.52 0.10; Si 0.88 -2.53 0.10; Si -2.67 -0.01 0.10; Si 0.77 1.09 -1.82; Si -0.77 -1.09 -1.82"}}, {"site_under_the_outermost_atoms_Å": 1.9, "outcome": "No minimum was found with the guest on that site. DFT's starts ended 2 with one of the film's atoms moved by over 1.5 Å."}, {"site_under_the_outermost_atoms_Å": 3.8, "the_guest_lies": "in the site", "formation_energy_eV": {"rev-vdW-DF2": 2.41, "RPBE": 2.73, "BEEF-vdW": 2.49, "r²SCAN+rVV10": 2.52, "range": "0.32 eV, 13% of their mean size", "signs": "agree"}, "in_rev-vdW-DF2": {"move_off_the_site_Å": 0.28, "height_over_the_clean_face's_outermost_atoms_Å": -3.51, "nearest_neighbours_Å": {"Si": [2.66, 2.66, 2.66, 2.66, 2.72, 2.72, 2.75, 2.75]}, "bader_charge_e": -0.33, "largest_move_of_a_film_atom_Å": 0.66, "it_and_its_neighbours_Å": "Sb 0.00 0.00 -3.51; Si 0.89 -2.50 -3.74; Si -0.89 2.50 -3.74; Si 2.65 0.00 -3.74; Si -2.65 0.00 -3.74; Si 0.86 1.21 -1.23; Si -0.86 -1.21 -1.23; Si -0.84 -1.19 -5.84; Si 0.84 1.19 -5.84"}}], "run_times": ["rev-vdW-DF2 single points on a crystal at several volumes in VASP, 2 runs (2 to 3 atoms): 390 to 432 s each on 16 vCPUs (AMD EPYC).", "RPBE single points on a crystal at several volumes in VASP, 2 runs (2 to 3 atoms): 37 to 76 s each on 16 vCPUs (AMD EPYC).", "BEEF-vdW single points on a crystal at several volumes in VASP, 2 runs (2 to 3 atoms): 399 to 445 s each on 16 vCPUs (AMD EPYC).", "r²SCAN+rVV10 single points on a crystal at several volumes in VASP, 2 runs (2 to 3 atoms): 148 to 214 s each on 16 vCPUs (AMD EPYC).", "a search with the learned potential PET-MAD, 4 runs (72 atoms): 58 to 159 s each on 16 vCPUs (AMD EPYC, Intel Xeon).", "rev-vdW-DF2 relaxation of a slab in VASP, with the learned potential PET-MAD choosing the steps, 6 runs (72 atoms): 355 to 1,679 s each on 16 vCPUs (AMD EPYC, Intel Xeon).", "rev-vdW-DF2 single point on a slab in VASP, with Bader's charges by critic2, 3 runs (72 atoms): 579 to 645 s each on 16 vCPUs (AMD EPYC).", "RPBE, BEEF-vdW and r²SCAN+rVV10 single points on a slab in VASP, 3 runs (72 atoms): 1,676 to 3,391 s each on 16 vCPUs (AMD EPYC, Intel Xeon).", "rev-vdW-DF2 test for spin in VASP, 3 runs (72 atoms): 656 to 1,066 s each on 16 vCPUs (AMD EPYC, Intel Xeon).", "rev-vdW-DF2 relaxation of a molecule, and its single points in four functionals, in VASP, 2 runs (2 to 4 atoms): 132 to 213 s each on 16 vCPUs (AMD EPYC)."]}